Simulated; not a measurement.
{"material": "amorphous B₀.₆Nd₀.₄O₁.₅ on GaN", "family": "amorphous insulators on GaN and silicon carbide", "design": {"channel": "GaN", "host": "B", "guest": "Nd", "share": 0.4, "nitrogen": 0}, "what": "band alignment of amorphous B₀.₆Nd₀.₄O₁.₅ on GaN(0001)", "method": "The line-up is the mean of 10 stacks in r²SCAN, and the insulator's edges are the median of 6 vibrating cells in dielectric-dependent PBE0. All were quenched with the learned potential PET-MAD. The channel's edges are HSE06's, with spin–orbit coupling. The code is our DFT code, but for the channel's lattice and spin–orbit shift and the permittivity, which are VASP's. The interfaces are abrupt, with no interlayer. A stack has a gap if r²SCAN gives it over 0.3 eV at its one k-point. The others are averaged in, and the barriers are unsound if they are the majority. The optical permittivity is from r²SCAN in VASP.", "check_against_measurements": {"summary": "Barriers for holes were compared with 18 photoemission values from three groups, mostly of simple oxides on GaN. A change of insulator within one group's values was 0.63 eV off, against 1.03 eV for predicting no change, but among the metal oxides alone it was hardly better than predicting no change. Barriers for electrons failed the same check (1.6 eV off, no better than no change), and oxynitrides, the interface's own dipole and the other properties are unchecked.", "properties": {"barrier for holes": {"bar": "missed, with an error in a change of 0.63 eV, where 0.5 was allowed and predicting no change gives 1.03", "least_change_taken_as_resolved": "0.65 eV"}}, "failed": {"barrier for electrons": "an error in a change of 1.63 eV, against a bar of 0.50 and 1.60 for predicting no change"}}, "known_limit": "Against 12 measured cases on GaN and SiC, ten of this method's conduction edges were within about 0.8 eV, as often high as low. MgO's was about 3 eV too low, and that of an oxide of Al and Ti 1.5 eV too high. So a change in the barrier for electrons between insulators was no better than predicting none. Where our DFT code holds a lanthanide's 4f shell in the core, it uses pslibrary's PAW files with an added f projector. That projector was set by agreement with VASP, so a repeat in VASP isn't wholly independent.", "caveats": ["The learned potential treated Nd as La. DFT has Nd with its 4f shell in the core, so the edges leave out any 4f levels.", "By our own rule, a cell is partly crystallised if its cations' strongest Bragg peak is over half a perfect crystal's. Glassy ones have 0.15 to 0.4 of it, and some lie between.", "The hybrid's gaps of these glasses can miss those of real films by about 2 eV either way. Silica's is 9.9 eV against a measured 8.9 (Afanas'ev and Stesmans, 2000), and MgO's barriers on GaN are 2.3 eV for holes and 0.1 for electrons, against a measured 1.2 and 2.8 (Supardan and colleagues, 2019)."], "percent_of_stacks_with_a_gap": 100.0, "channel_gap_ev": 3.154, "values": {"electron_barrier_ev": 3.103, "hole_barrier_ev": 0.879, "insulator_gap_ev": 7.136, "density_g_cm3": 4.513, "optical_permittivity": 3.063}, "standard_errors_of_sampling": {"electron_barrier_ev": 0.16, "hole_barrier_ev": 0.139, "insulator_gap_ev": 0.134, "density_g_cm3": 0.05, "optical_permittivity": 0.03}, "partly_crystallised_but_counted_with_the_rest": {"stacks": "0 of 10", "cells_of_the_glass": "0 of 6"}, "definitions": "The barrier for holes is the channel's valence edge less the insulator's, and that for electrons is the insulator's conduction edge less the channel's. By our own rule, the glass's valence edge passes over one filled level for every 20 anions, which in oxides usually puts it 0.2 to 0.7 eV under the highest, and with nitrogen can put it further. Its conduction edge passes over up to as many empty levels that are spread over fewer than ten atoms.", "run_times": ["r²SCAN and HSE06 on the channel's crystal in our DFT code (4 atoms): 11 s on 16 vCPUs (Intel Xeon).", "melt, quench and vibrations of the glass with PET-MAD, 6 runs (115 atoms): 2,165 to 6,519 s each on 4 vCPUs (AMD EPYC).", "r²SCAN relaxation of the glass in our DFT code, 6 runs (115 atoms): 483 to 1,051 s each on 16 vCPUs (Intel Xeon).", "levels of the glass in our DFT code, once with HSE06 and twice with dielectric-dependent PBE0, 6 runs (115 atoms): 318 to 450 s each on 16 vCPUs (Intel Xeon).", "melt and quench of the insulator on the channel with PET-MAD, 10 runs (297 atoms): 1,228 to 1,714 s each on 16 vCPUs (AMD EPYC).", "r²SCAN relaxation of the stack in our DFT code, 10 runs (387 atoms): 677 to 1,624 s each on 16 vCPUs (Intel Xeon)."]}